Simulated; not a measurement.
{"formula": "Cs3Tl3PbBr8", "space_group": "R-3m", "property": "refractive index and optical absorption", "method": {"name": "r²SCAN+rVV10 by independent particles, moved to HSE06's gap, without excitons, local fields, phonons or spin–orbit coupling", "program": "dft", "known_error": "In our tests on 54 crystals with direct gaps over 1.2 eV, it missed the refractive index measured below the gap by 3% on average, while Abbe numbers were about a quarter too high, and absorption near the edge was often only half the measured."}, "notes": ["If p, d or f levels of Tl and Pb form a band edge, spin–orbit coupling mixes them, which can brighten a weak or forbidden transition, though not one that parity forbids, and can shrink the spread between polarisations.", "The onsets share the error of HSE06's gap. In our tests on ten halides of Tl or Pb, HSE06 without spin–orbit coupling missed the measured gap by 0.3 eV on average, either way.", "In our tests on five halides of Tl or Pb, HSE06's gap with the coupling was 0.4 to 1.0 eV narrower than the measured one.", "Coordinates of k are in the reciprocal axes of the conventional cell.", "The remaining notes are on the crystal's structure and ground state.", "Without spin–orbit coupling, the gap in r²SCAN+rVV10 of a halide of Tl or Pb is typically about 10% too narrow.", "With spin–orbit coupling a gap in r²SCAN+rVV10 is usually too narrow, so it needn't be nearer the real one than the gap without."], "caution": "Some of these results are doubtful; see the notes after them.", "structure": {"cell": {"a": 9.449, "c": 25.011}, "sites": [["Cs", "9d", 0.5, 0, 0.5], ["Tl", "9e", 0.5, 0, 0], ["Pb", "3a", 0, 0, 0], ["Br", "6c", 0, 0, 0.2578], ["Br", "18h", 0.1529, 0.8471, 0.0698]], "relaxed_in": "r²SCAN+rVV10", "starting_structure": "a calculated one from the Alexandria database"}, "values": {"refractive_index_at_long_wavelengths": 1.86, "electronic_permittivity": 3.47, "refractive_index_at_589_nm": 1.92, "refractive_index_at_589_nm_by_polarisation": {"across c": 1.93, "along c": 1.91}, "birefringence_at_long_wavelengths": 0.014, "birefringence_at_589_nm": 0.018, "abbe_number": 20, "onset_of_direct_absorption_at_1_per_μm_eV": 4.33, "onset_above_band_gap_eV": 0.38, "onset_of_direct_absorption_at_10_per_μm_eV": 4.88, "direct_absorption_at_589_nm_per_μm": 0, "efficiency_of_an_ideal_solar_cell_0.5_μm_thick_by_direct_absorption_percent": 0.0}, "ground_state": {"method": "r²SCAN+rVV10", "program": "dft", "energy_above_hull_meV_per_atom": 57, "magnetic_order": "none"}, "notes_on_the_results": {"notes": ["Every transition is moved up by 0.52 eV, which makes the least direct gap 4.04 eV, as in HSE06. The band gap in HSE06 is 3.95 eV, and without phonons nothing is absorbed between the two.", "The transition across r²SCAN+rVV10's least direct gap, at the zone-boundary point k = (0, 0, 1.5), is weak: its Kane energy 2|p|²/m is 0.02 eV, as a mean over polarisations (0.00 across c and 0.05 along c). The first transition at that point whose mean Kane energy is 1 eV or more lies 0.76 eV higher.", "Some polarisation reaches 1 per μm at 4.25 eV, and at 4.64 eV all of them do, a spread of 0.39 eV. By axis, it is first reached at 4.64 eV across c and 4.25 eV along c.", "Up to 11 eV, the mean ε₂, smoothed by 0.1 eV, has peaks of 7.1 at 6.3 eV and 2.7 at 10.2 eV.", "Spin–orbit coupling, which is left out, narrows the least direct gap by 0.36 eV, and may move the onsets by as much."]}, "run_times": {"this_property": ["HSE06 single point (15 atoms, 2×2×2 k-mesh): 14 s on 16 vCPUs (Intel Xeon).", "r²SCAN+rVV10 single point with independent-particle optics (15 atoms, 3×3×3 k-mesh, 175 bands, k·p interpolation between the k-points): 71 s on 4 vCPUs (Intel Xeon).", "r²SCAN+rVV10 single point with independent-particle optics (15 atoms, 3×3×3 k-mesh, 1 k-point for the optics, 48 empty bands): 49 s on 4 vCPUs (Intel Xeon).", "Together these used 12 vCPU-minutes."]}}